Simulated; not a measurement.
{"formula": "Zr2TiV", "space_group": "Fm-3m", "property": "Bader charges", "method": {"name": "r²SCAN, with Bader's analysis of the density", "program": "our DFT code", "known_error": "In our tests on over 100 crystals, our DFT code's and VASP's mean charges of an element differed by 0.01 e in the median, and by about 0.3 e at most, in perchlorates, where our DFT code's match a calculation with all the electrons."}, "notes": ["A Bader charge is not an oxidation state: in a salt it's usually smaller, and in an alloy it also counts how the atoms share the space.", "Our own script averages the atoms' charges, and gives any maximum of the density on a bond between two like atoms of a non-metal or metalloid to those atoms.", "Electrons between the atoms, as in an electride, count as an atom's unless the density has a maximum there.", "The remaining notes are on the crystal's structure and ground state.", "r²SCAN can give a metal moments that are too large, or that the real one lacks, and can choose the wrong order."], "values": {"mean_charges_e": {"Zr": 0.45, "Ti": 0.1, "V": -0.99}, "mean_basin_volumes_Å3": {"Zr": 20.2, "Ti": 17.4, "V": 22.6}}, "structure": {"cell": {"a": 6.855}, "sites": [["Zr", "8c", 0.25, 0.25, 0.25], ["Ti", "4a", 0, 0, 0], ["V", "4b", 0.5, 0.5, 0.5]], "relaxed_in": "r²SCAN", "starting_structure": "a calculated one from the Alexandria database"}, "ground_state": {"method": "r²SCAN", "program": "our DFT code", "energy_above_hull_meV_per_atom": 0, "magnetic_order": "ferrimagnetic"}, "run_times": {"this_property": ["Our DFT code, r²SCAN single point with Bader charges (4 atoms, 14×14×14 k-mesh, spin-polarised): 26 s on 4 vCPUs (Intel Xeon)."]}}